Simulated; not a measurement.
{"property": "charge levels of a point defect", "host": "rutile SnO₂", "formula": "SnO2", "space_group": "P4_2/mnm", "defect": "N on a site of O", "symbol": "N_O", "method": "The defects' values and the gaps are calculated by DFT, and not measured. The main ones are the hybrid HSE06's, with PBE0's and r²SCAN's beside them where those were obtained. The program is the DFT code, a plane-wave PAW code, at 420 eV, with one mean-value k-point in each supercell. In every functional the cell is held at r²SCAN's lattice, and the host's sites and the distances between them are r²SCAN's. At each charge r²SCAN relaxed many starts in the small cell (sites, bonds made or broken, spins and random moves), and the best of those in the main cell. HSE06 then relaxed the best few at the charges that might be stable, with further starts where a carrier might settle on one atom. PBE0, whose gap is wider, relaxed HSE06's lowest states again. Charged cells have Kumagai and Oba's correction (Phys. Rev. B 89, 195205), by our own code, with the static permittivity. Band edges are the perfect crystal's in the same functional, a hybrid's from a coarse mesh plus r²SCAN's change to a fine one, and they aren't shifted to the measured gap. As a check of the size, r²SCAN's lowest structures were relaxed again in the large cell. There is no spin–orbit coupling, dispersion term or vibrational energy. Each run's spin is collinear and fixed. Open shells with no net spin were tried only on dangling bonds in a covalent crystal, or where some moments had turned over by themselves. Holes on separate anions were mostly tried only with parallel spins, so their net spin is undecided.", "known_error": "Against 60 measured levels of pairs, most of them in Si and none a deep one in an oxide, this method's HSE06 missed by 0.09 eV on average and by at most 0.42, so close levels or spins may be in the wrong order, and 14 of the 60 came out metastable or at or beyond a band's edge. Against 18 measured binding energies HSE06 missed by 0.21 eV on average and by at most 0.74, nearly always binding too strongly. Other functionals' values weren't checked against measurements. Levels in wide-gap oxides and nitrides are probably less sure, since they move with the share of exact exchange. The large cell moved about 95% of r²SCAN's levels and bindings by 0.09 eV or less, though it tends to move a layered host's further. Searching 61 defects again, with three times the random moves, found a lower state in HSE06 for 5 of them, by 0.2 to 0.5 eV, and at 7 of 183 stable charges.", "definitions": "Each charge has the lowest sites, shape and spin that were found for it, so a level may join states on unlike sites. Levels are thermodynamic. Stable charges, structures and unlabelled values are HSE06's. A level at or just beyond an edge is of a localised state, and may lie inside the real gap, above all where HSE06's is too narrow. Another functional's values are for the same charges, from its own valence band, and may lie outside its own gap. They're left out where no such state was obtained in it, or its lowest isn't counted. A state isn't counted if a carrier has over 30% of its weight spread on the far half of the atoms, so shallow, hydrogen-like levels are missing, and such a donor or acceptor shows as charged across the gap. Nor is one in which the host breaks down at an extreme charge, by joining its anions with more holes than the parts bring or by further atoms leaving their sites, though most that have a milder charge's shape do count, as do most pairs with v_O at +2. Such states weren't searched in full. A state's energy is its cell's less the perfect cell's, with its electrons exchanged at the valence band's top and no reservoir for its atoms. Its nearest atoms are in Å from its middle. An atom's moment is the spin in its share of the cell, which can be a neighbour's dangling bond's. A small v is a vacancy.", "notes_with_values_in_HSE06_unless_they_name_another_method": ["Some of these results are doubtful; see the notes after them."], "band_gap_eV": {"HSE06": 2.84, "PBE0": 3.55, "r2SCAN": 1.77}, "stable_charges_in_HSE06": [5, 4, 0, -1], "charge_transition_levels": [{"transition": "(+5/+4)", "above_valence_band_eV": {"HSE06": 0.32, "PBE0": 0.7, "r2SCAN": -0.57, "r2SCAN_in_the_large_cell": -0.71}, "below_conduction_band_in_HSE06_eV": 2.53}, {"transition": "(+4/0)", "above_valence_band_eV": {"HSE06": 0.78, "PBE0": 1.16, "r2SCAN": -0.21, "r2SCAN_in_the_large_cell": -0.22}, "below_conduction_band_in_HSE06_eV": 2.07}, {"transition": "(0/-1)", "above_valence_band_eV": {"HSE06": 2.48, "PBE0": 2.88, "r2SCAN": 1.65, "r2SCAN_in_the_large_cell": 1.64}, "below_conduction_band_in_HSE06_eV": 0.36}], "levels_of_metastable_charges_between": [{"transition": "(+4/+3)", "above_valence_band_eV": {"HSE06": 1.03, "PBE0": 1.41, "r2SCAN": -0.06, "r2SCAN_in_the_large_cell": -0.11}, "below_conduction_band_in_HSE06_eV": 1.81}, {"transition": "(+3/+2)", "above_valence_band_eV": {"HSE06": 0.74, "PBE0": 1.13, "r2SCAN": -0.14, "r2SCAN_in_the_large_cell": -0.16}, "below_conduction_band_in_HSE06_eV": 2.1}, {"transition": "(+2/+1)", "above_valence_band_eV": {"HSE06": 1.02, "PBE0": 1.4, "r2SCAN": -0.22}, "below_conduction_band_in_HSE06_eV": 1.82}, {"transition": "(+1/0)", "above_valence_band_eV": {"HSE06": 0.32, "PBE0": 0.7, "r2SCAN": -0.42}, "below_conduction_band_in_HSE06_eV": 2.53}], "states": [{"method": "HSE06", "charge": 5, "stable_for_fermi_levels_eV": [0.0, 0.32], "net_spin_μB": 0, "structure": "One N lies between the sites, with 2 O at 1.24 to 1.27 Å. A 3-fold site of O is empty, 1.98 Å from the N.", "energy_eV": {"HSE06": 182.022}, "of_which_Kumagai_Oba_correction_eV": 3.764, "nearest_atoms": ["N -0.89 0.32 0.30", "O -1.43 -0.47 1.09", "O -1.69 1.24 -0.03", "Sn 1.94 0.78 -2.04", "Sn 2.01 0.76 1.45", "O 0.41 2.05 1.29", "O -1.41 -0.94 -1.77", "Sn -0.57 -2.36 -0.49", "O 2.66 1.49 -0.30", "O 0.39 -2.49 1.22", "Sn -3.37 0.64 1.44", "O 3.17 -0.82 -1.84", "O 0.35 2.02 -1.82", "O 3.22 -0.85 1.29"], "next_state_found": {"method": "HSE06", "higher_by_eV": {"HSE06": 0.22}, "net_spin_μB": 0, "structure": "One N lies between the sites, with 3 O at 1.40 to 1.41 Å. A 3-fold site of O is empty, 1.83 Å from the N."}}, {"method": "HSE06", "charge": 4, "stable_for_fermi_levels_eV": [0.32, 0.78], "net_spin_μB": 1, "structure": "One N lies between the sites, with 2 O at 1.34 to 1.36 Å and 1 Sn at 2.42 Å. A 3-fold site of O is empty, 1.85 Å from the N. Its largest moments, in μB, are 0.64 on N, 0.17 on O and 0.10 on O.", "energy_eV": {"HSE06": 182.337}, "of_which_Kumagai_Oba_correction_eV": 2.462, "nearest_atoms": ["N -0.83 0.23 0.33", "O -1.66 1.21 -0.07", "O -1.55 -0.56 1.17", "Sn 1.89 0.85 -2.08", "Sn 1.92 0.85 1.42", "Sn -0.70 -2.05 -0.48", "O 2.60 1.56 -0.34", "O 0.42 2.22 1.29", "O -1.55 -0.85 -1.92", "O 0.33 -2.44 1.18", "Sn -3.30 0.73 1.38", "O 3.12 -0.74 -1.89", "O 0.30 2.10 -1.87", "O 3.16 -0.75 1.25", "O 0.43 -2.54 -2.00"]}, {"method": "HSE06", "charge": 3, "stable_for_fermi_levels_eV": null, "net_spin_μB": 2, "structure": "One N lies between the sites, with 1 O at 1.26 Å and 1 Sn at 2.22 Å. A 3-fold site of O is empty, 1.40 Å from the N. Its largest moments, in μB, are 1.24 on N and 0.46 on O.", "energy_eV": {"HSE06": 183.366}, "of_which_Kumagai_Oba_correction_eV": 1.411}, {"method": "HSE06", "charge": 2, "stable_for_fermi_levels_eV": null, "net_spin_μB": 1, "structure": "One N lies between the sites, with 1 O at 1.38 Å and 2 Sn at 2.06 to 2.25 Å. A 3-fold site of O is empty, 1.19 Å from the N. Its largest moments, in μB, are 0.79 on N and 0.11 on O.", "energy_eV": {"HSE06": 184.105}, "of_which_Kumagai_Oba_correction_eV": 0.634}, {"method": "HSE06", "charge": 1, "stable_for_fermi_levels_eV": null, "net_spin_μB": 2, "structure": "One N lies on a 3-fold site of O, with 3 Sn at 2.14 to 2.43 Å and 3 O at 2.73 to 2.74 Å. Its largest moments, in μB, are 1.67 on N.", "energy_eV": {"HSE06": 185.123}, "of_which_Kumagai_Oba_correction_eV": 0.162}, {"method": "HSE06", "charge": 0, "stable_for_fermi_levels_eV": [0.78, 2.48], "net_spin_μB": 1, "structure": "One N lies on a 3-fold site of O, with 3 Sn at 2.10 to 2.11 Å and 1 O at 2.66 Å. Its largest moments, in μB, are 0.94 on N.", "energy_eV": {"HSE06": 185.438}, "of_which_Kumagai_Oba_correction_eV": 0, "nearest_atoms": ["N 0.00 0.00 0.00", "Sn -1.49 -1.49 0.00", "Sn 0.96 0.96 1.62", "Sn 0.96 0.96 -1.62", "O 1.88 1.88 0.00"]}, {"method": "HSE06", "charge": -1, "stable_for_fermi_levels_eV": [2.48, 2.84], "net_spin_μB": 0, "structure": "One N lies on a 3-fold site of O, with 3 Sn at 2.00 to 2.01 Å.", "energy_eV": {"HSE06": 187.921}, "of_which_Kumagai_Oba_correction_eV": 0.154, "nearest_atoms": ["N 0.00 0.00 0.00", "Sn -1.41 1.41 0.00", "Sn 0.89 -0.89 -1.57", "Sn 0.89 -0.89 1.57", "O 1.88 -1.88 0.00"]}], "search": {"charges_tried": [-3, -2, -1, 0, 1, 2, 3, 4, 5, 6, 7], "r2SCAN_relaxations_in_the_small_cell": 572, "r2SCAN_relaxations_in_the_main_cell": 55, "HSE06_relaxations": 26}, "host_crystal": {"lattice": "relaxed in r²SCAN", "primitive_cell_Å": ["0.0000 0.0000 3.2003", "4.7600 0.0000 0.0000", "0.0000 4.7600 0.0000"], "atoms_Å": ["Sn 0.0000 0.0000 0.0000", "Sn 2.3800 2.3800 1.6002", "O 1.4560 1.4560 0.0000", "O 3.3040 3.3040 0.0000", "O 0.9240 3.8361 1.6002", "O 3.8361 0.9240 1.6002"], "static_permittivity_in_r2SCAN_xx_yy_zz": [11.9, 11.9, 9.6], "supercells": {"small": {"atoms": 72, "nearest_image_Å": 9.6}, "main": {"atoms": 120, "nearest_image_Å": 12.4, "matrix": [[-2, 2, -1], [2, -1, -2], [-2, -2, 1]], "k_point": [0.188, -0.23, 0.25]}, "large": {"atoms": 288, "nearest_image_Å": 16.5}}}, "notes_on_the_results": {"notes_with_values_in_HSE06_unless_they_name_another_method": ["N_O(+5) is metastable: in r²SCAN the same atoms are 0.75 eV lower as another defect, which isn't counted and wasn't itself searched. There: One Sn lies between the sites, with 4 O at 1.92 to 2.03 Å and 1 N at 2.33 Å. One N lies 0.76 Å from a 6-fold site of Sn, with 2 O at 1.25 Å and 1 Sn at 2.33 Å. A 3-fold site of O is empty, 3.31 Å from the Sn and 2.03 Å from the N. Those two atoms are 2.33 Å apart.", "N_O(+5) has a charge correction of 3.8 eV, so its energy is less sure.", "N_O(+5) fits a point charge poorly, so its correction may be off by 0.2 eV, by a rough estimate.", "N_O(+4) fits a point charge poorly, so its correction may be off by 0.2 eV, by a rough estimate.", "N_O(+4) has a state in which atoms of the host have joined or left their sites, which isn't counted, whether the host or a guest holds the further holes. It would lie under the less positive charges for a Fermi level below 0.94 eV. The state that is given lies 0.65 eV above it.", "N_O(+5) has a state in which atoms of the host have joined or left their sites, which isn't counted, whether the host or a guest holds the further holes. It would lie under the less positive charges for a Fermi level below 0.92 eV. The state that is given lies 1.19 eV above it."]}, "run_times": ["search of many r²SCAN relaxations, four at a time, in the small cell, 11 runs (72 atoms): 249 to 2,007 s each on 16 vCPUs (AMD EPYC).", "r²SCAN relaxation, in the main cell, 56 runs: 39 to 199 s each on 8 vCPUs (AMD EPYC).", "HSE06 band edges, in the primitive cell (6 atoms): 9 s on 32 vCPUs (AMD EPYC).", "r²SCAN band edges, in the primitive cell, 2 runs (6 atoms): 8 s each on 32 vCPUs (AMD EPYC).", "HSE06 relaxation, in the main cell, 27 runs: 6 to 20 s each on one H100.", "r²SCAN relaxation, in the large cell, 8 runs: 4 to 17 s each on one H100.", "PBE0 relaxation, in the main cell, 8 runs: 5 to 8 s each on one H100.", "PBE0 band edges, in the primitive cell (6 atoms): 8 s on 32 vCPUs (AMD EPYC)."]}